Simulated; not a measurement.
{"formula": "MnFe3", "space_group": "Pm-3n", "property": "plasma frequency and Fermi velocity", "method": {"name": "r²SCAN", "program": "The DFT code and BoltzTraP2 26.3.1", "known_error": "In our tests on 28 metals, its plasma frequencies missed the measured ones by 13% in the median and were mostly too high, most of all in the magnets Fe and FeSn, at 1.7 and 2.6 times the measured."}, "notes": ["BoltzTraP2 interpolated the bands from 91 irreducible k-points. The sums over the Fermi surface are at 300 K, without spin–orbit coupling. The plasma frequency is Drude's, unscreened. All electrons are taken to have one mean free path λ, which isn't calculated. Correlations that make electrons heavier are left out.", "These are the figures of the magnetic order that is given, and can change much with that order.", "The remaining notes are on the crystal's structure and ground state.", "r²SCAN puts the magnetic metals Cr, Fe and Co too low in energy beside many of their compounds, so one that has been made can seem unstable, most of all where that element is among its competing phases.", "r²SCAN can give a metal moments that are too large, or that the real one lacks, and can choose the wrong order."], "caution": "The crystal's structure or ground state is in some doubt; see the notes after the results.", "values": {"plasma_frequency_eV": 2.89, "rms_fermi_velocity_1e5_m_per_s": 3.38, "resistivity_times_mean_free_path_1e-16_ohm_m2": 21.9, "spin_polarisation_of_current_percent": 31}, "structure": {"cell": {"a": 4.605}, "sites": [["Mn", "2a", 0, 0, 0], ["Fe", "6c", 0.25, 0, 0.5]], "relaxed_in": "r²SCAN", "starting_structure": "a calculated one from the Alexandria database"}, "ground_state": {"method": "r²SCAN", "program": "dft", "energy_above_hull_meV_per_atom": 123, "magnetic_order": "ferrimagnetic"}, "notes_on_the_results": {"notes": ["The mean plasma frequency is 2.34 eV for the majority spin and 1.70 eV for the minority spin, which add in squares. In these sums the two spins have 0.10 and 0.24 states per eV and atom, with root-mean-square velocities of 5.14 and 2.35 × 10⁵ m/s. With one relaxation time, the current's spin polarisation is 31%, in favour of the majority spin.", "The remaining notes are on the crystal's structure and ground state.", "Another structure of this formula, one from the Materials Project in space group P4/mmm, lies 43 meV per atom below the crystal."]}, "run_times": {"this_property": ["r²SCAN single point with band energies (8 atoms, 11×11×11 k-mesh, bands at 40 k-points, spin-polarised): 32 s on 4 vCPUs (Intel Xeon).", "r²SCAN single point with band energies, 2 runs (8 atoms, 11×11×11 k-mesh, spin-polarised): 8 s (bands at 91 k-points) and 12 s (bands at 320 k-points) on 16 vCPUs (Intel Xeon).", "BoltzTraP2, band interpolation and Boltzmann transport, 2 runs (8 atoms, 13 bands): 6 s (40 irreducible k-points) and 6 s (91 irreducible k-points) on 4 vCPUs (Intel Xeon).", "Together these used 8.3 vCPU-minutes."]}}